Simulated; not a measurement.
{"formula": "AgCuAl2Te4", "space_group": "I-4", "property": "self-trapping of a carrier as a small polaron", "of": {"carrier": "hole"}, "method": {"name": "r²SCAN+rVV10 supercell at one k-point, searched from several distortions in PBEsol, with the carrier's self-interaction avoided by taking its energy from an orbital of the distorted, neutral cell and its forces from a run with a twentieth of it", "program": "VASP 6.6.1, with our DFT code for the permittivities", "known_error": "In 34 cases in oxides and halides, of which only three were free holes, it agreed with measurement on whether a carrier traps itself."}, "notes": ["A starting distortion around a single atom was calculated for Te and Cu, and for no other element.", "Only a few of the crystal's bonds and sites were distorted, so a trap elsewhere isn't ruled out.", "The values leave out spin–orbit coupling.", "The remaining notes are on the crystal's structure and ground state.", "r²SCAN+rVV10 puts Cu's and Ag's filled d levels too high, so such a compound's gap is typically 0.6 to 1.1 eV too narrow, and can close.", "With spin–orbit coupling a gap in r²SCAN+rVV10 is usually too narrow, so it needn't be nearer the real one than the gap without."], "structure": {"cell": {"a": 6.16, "c": 12.05}, "sites": [["Ag", "2a", 0, 0, 0], ["Cu", "2c", 0, 0.5, 0.25], ["Al", "2b", 0, 0, 0.5], ["Al", "2d", 0, 0.5, 0.75], ["Te", "8g", 0.2372, 0.2445, 0.3692]], "relaxed_in": "r²SCAN+rVV10", "starting_structure": "a calculated one from the Open Quantum Materials Database"}, "values": {"trapping_energy_eV": 0.0}, "ground_state": {"method": "r²SCAN+rVV10", "program": "our DFT code", "energy_above_hull_meV_per_atom": 7, "magnetic_order": "none"}, "notes_on_the_results": {"notes": ["The supercell has 48 atoms, and its images lie 11.5 Å apart. In that cell, at one mean-value k-point, away from Γ, VASP relaxed four starting distortions with PBEsol, in which none bound the hole, and then the likeliest of them with r²SCAN+rVV10. In r²SCAN+rVV10, at that k-point, the undistorted cell's highest filled orbital is 52% on Te, 34% on Cu and 13% on Ag, counting only what lies within spheres about the atoms.", "No self-trapped hole was found. From the likeliest starting structure it spread too far to count as localised in both functionals, even when the forces that it exerts on the atoms were artificially increased. So the trapping energy is given as 0. A large polaron, wider than the cell, isn't ruled out."]}, "run_times": {"this_property": ["Our DFT code, r²SCAN single point, 2 runs (8 atoms): 10 s (36 k-points) and 19 s (200 k-points) on 4 vCPUs (AMD EPYC).", "Our DFT code, r²SCAN single point with band energies, 2 runs (8 atoms, 36 k-points): 14 s (bands at 18 k-points) and 20 s (bands at 62 k-points) on 4 vCPUs (AMD EPYC).", "Our DFT code, r²SCAN DFPT Γ-point phonons, permittivity and Born charges with their ground state (8 atoms, 75 k-points, 6×6×6 k-mesh for the density and further k-points of its own for the field's response): 62 s on 16 vCPUs (AMD EPYC).", "pydefect, finite-size charge corrections: 3 s on 4 vCPUs (AMD EPYC)."]}}